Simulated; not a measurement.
{"material": "amorphous Ga₂O₃ on monolayer MoSe₂", "family": "amorphous insulators on monolayer channels", "design": {"channel": "MoSe2", "host": "Ga", "guest": null, "share": 0.3, "nitrogen": 0}, "what": "one periodic stack of amorphous Ga₂O₃ and monolayer MoSe₂, with two interfaces", "formula": "Ga58Mo12H8O91Se24", "method": "A stack is periodic, with one perfect trigonal prismatic sheet of 12 formula units between the two faces of a film of the insulator. The film was melted and quenched alone by the learned potential PET-MAD, with every mass set to 25 u, and four hydrogens on each face, which extra anions balance (two H₂O in an oxide). Restraints kept it within 21 Å, the anions apart, and each hydrogen on an anion near its face. That potential, with D3's dispersion, laid the sheet on the film and set the stack's height. Then r²SCAN+rVV10 relaxed its atoms for up to about eight steps at Γ, and r²SCAN at one other k-point lined up the sheet and the film's middle by the potentials at their atoms. The insulator's edges are medians over 6 cells of the glass alone, which PET-MAD quenched and r²SCAN relaxed. They are from PBE0 with 1/ε∞ of exact exchange, in one snapshot of PET-MAD's zero-point and 300 K vibrations. The sheet is cut from the 2H crystal, as r²SCAN+rVV10 relaxes that. Its edges are the free sheet's in HSE06, each moved as spin–orbit coupling moves r²SCAN's. The code is our DFT code, but for the crystal, the spin–orbit shifts and the glass's ε∞, which are VASP's.", "check_against_measurements": {"summary": "This method failed its check, against 20 barriers for holes by photoemission on MoS₂ and WS₂ of one or more layers. A change of insulator was 1.31 eV off (root mean square), where 0.5 was allowed and predicting no change gives 1.28. The values were 1.0 eV off, and the worst, one each of TiO₂ and ZnO, 2.5 eV. Three changes of channel on silica were 0.95 eV off, against 0.57. Six conduction edges by internal photoemission were from 0.4 eV too low to 1.4 eV too high. These figures are from before hydrogen was tethered to the anions in the melt. The channel's gap, which the barrier for electrons subtracts, is unchecked, as are the density, the permittivity and the bonds.", "properties": {}}, "caveats": ["The barriers rest on the dipoles of the film's faces, which the potential and the assumed amount of hydrogen set, and the standard errors leave that out. The potential feels no long-range field, and nothing keeps a film unpolarised. So a stack's barriers are for the film's middle, between faces whose own can differ by 2 eV. An insulator that is grown on a sheet may meet it quite differently, and its screening of the sheet's gap isn't included.", "A stack has a gap if r²SCAN gives it over 0.3 eV at its one k-point. The others are averaged in, and the mean is unsound if they are the majority.", "By our own rule, a cell is partly crystallised if its cations' strongest Bragg peak is over half a perfect crystal's. Glassy ones have 0.15 to 0.4 of it, and some lie between.", "The hybrid's gaps of these glasses can miss those of real films by about 2 eV either way. Silica's is 9.9 eV against a measured 8.9 (Afanas'ev and Stesmans, 2000).", "The quick quench leaves defects in some films, such as molecules of water, or silicon with under four anions."], "this_stack": {"electron_barrier_ev": 0.028, "hole_barrier_ev": 2.859, "r2scan_gap_at_one_k_point_ev": 1.714}, "mean_of_all_stacks": {"electron_barrier_ev": -0.38, "hole_barrier_ev": 3.267, "percent_with_a_gap": 100.0}, "partly_crystallised": false, "strongest_bragg_peak_of_the_cations": 0.204, "closest_pair_across_without_hydrogen": {"atoms": "Se–O", "angstrom": 2.98}, "hydrogens_on_no_anion": 0, "oxygens_with_two_or_more_hydrogens": 0, "quench_ps": 15.0, "structure_from_learned_potential": {"lattice_angstrom": [[11.46, 0.0, 0.0], [-5.73, 9.924, 0.0], [0.0, 0.0, 25.418]], "sites_fractional": [["Mo", 0.1575, 0.6448, 0.0678], ["Se", 0.8238, 0.3108, 0.0021], ["Se", 0.8262, 0.3138, 0.1325], ["Mo", 0.3265, 0.9793, 0.0695], ["Se", 0.9919, 0.6463, 0.0019], ["Se", 0.9897, 0.6456, 0.1315], ["Mo", 0.1594, 0.1453, 0.068], ["Se", 0.8231, 0.8113, 0.003], ["Se", 0.8247, 0.8111, 0.1331], ["Mo", 0.325, 0.4777, 0.0676], ["Se", 0.9902, 0.1429, 0.0033], ["Se", 0.9918, 0.1458, 0.1329], ["Mo", 0.4914, 0.8114, 0.0687], ["Se", 0.1583, 0.4783, 0.0022], ["Se", 0.158, 0.4783, 0.132], ["Mo", 0.4925, 0.3118, 0.0682], ["Se", 0.1624, 0.9797, 0.0039], ["Se", 0.1572, 0.9784, 0.1335], ["Mo", 0.6573, 0.644, 0.0681], ["Se", 0.326, 0.3114, 0.0028], ["Se", 0.3258, 0.3124, 0.1325], ["Mo", 0.8237, 0.9776, 0.0685], ["Se", 0.4911, 0.6446, 0.0033], ["Se", 0.4908, 0.644, 0.1334], ["Mo", 0.658, 0.1454, 0.0684], ["Se", 0.3254, 0.8127, 0.0046], ["Se", 0.3233, 0.8096, 0.1339], ["Mo", 0.8238, 0.4786, 0.067], ["Se", 0.4916, 0.1442, 0.0035], ["Se", 0.4929, 0.1464, 0.1341], ["Mo", 0.9914, 0.8126, 0.0673], ["Se", 0.6568, 0.4783, 0.0021], ["Se", 0.6593, 0.4788, 0.1333], ["Mo", 0.9915, 0.3118, 0.0673], ["Se", 0.6576, 0.9785, 0.0035], ["Se", 0.6578, 0.9787, 0.1338], ["Ga", 0.9812, 0.4392, 0.8184], ["O", 0.6379, 0.4969, 0.326], ["Ga", 0.5464, 0.3469, 0.3686], ["O", 0.3867, 0.2091, 0.3405], ["O", 0.0774, 0.4139, 0.5732], ["Ga", 0.8158, 0.7691, 0.656], ["O", 0.8381, 0.0238, 0.8592], ["O", 0.2652, 0.8969, 0.5048], ["O", 0.1872, 0.6951, 0.4202], ["Ga", 0.0172, 0.0944, 0.8803], ["O", 0.3168, 0.5431, 0.8739], ["Ga", 0.9826, 0.7287, 0.5873], ["O", 0.2117, 0.2429, 0.2535], ["Ga", 0.4264, 0.267, 0.5863], ["O", 0.2589, 0.5768, 0.5094], ["O", 0.4397, 0.3669, 0.665], ["O", 0.1976, 0.3331, 0.7096], ["Ga", 0.5597, 0.7561, 0.7323], ["Ga", 0.9782, 0.5835, 0.7113], ["Ga", 0.0634, 0.3824, 0.3748], ["Ga", 0.2753, 0.8098, 0.7477], ["O", 0.7189, 0.0902, 0.6622], ["Ga", 0.6127, 0.0517, 0.7239], ["O", 0.6612, 0.5983, 0.646], ["Ga", 0.105, 0.6962, 0.3554], ["Ga", 0.099, 0.4124, 0.4926], ["O", 0.9726, 0.9499, 0.6723], ["Ga", 0.0629, 0.0289, 0.5922], ["O", 0.5577, 0.7985, 0.8959], ["O", 0.4649, 0.696, 0.3956], ["Ga", 0.5353, 0.8808, 0.4108], ["O", 0.8955, 0.5044, 0.7785], ["Ga", 0.4062, 0.8974, 0.6453], ["O", 0.7306, 0.6458, 0.4897], ["O", 0.9743, 0.6918, 0.3136], ["O", 0.1873, 0.4457, 0.4271], ["O", 0.7962, 0.9332, 0.4905], ["O", 0.091, 0.0317, 0.5172], ["O", 0.6897, 0.9934, 0.7782], ["Ga", 0.2303, 0.5173, 0.7359], ["O", 0.1968, 0.8967, 0.3508], ["O", 0.5052, 0.9992, 0.5854], ["Ga", 0.275, 0.2989, 0.3201], ["O", 0.6821, 0.2139, 0.7609], ["Ga", 0.7401, 0.7886, 0.5315], ["O", 0.4501, 0.8244, 0.4739], ["O", 0.8001, 0.2613, 0.5705], ["O", 0.869, 0.2624, 0.8362], ["O", 0.0196, 0.9478, 0.9044], ["O", 0.3612, 0.3712, 0.8058], ["O", 0.7117, 0.3875, 0.4914], ["O", 0.5714, 0.0486, 0.865], ["Ga", 0.0311, 0.7287, 0.8264], ["Ga", 0.0104, 0.4782, 0.2672], ["O", 0.0711, 0.1591, 0.8082], ["O", 0.4813, 0.857, 0.7072], ["O", 0.0074, 0.7917, 0.4399], ["O", 0.3488, 0.82, 0.8849], ["Ga", 0.7015, 0.1457, 0.365], ["O", 0.3409, 0.5157, 0.6163], ["O", 0.9527, 0.4369, 0.4807], ["O", 0.0407, 0.655, 0.5372], ["Ga", 0.8402, 0.0245, 0.6703], ["O", 0.7325, 0.7382, 0.3814], ["Ga", 0.2608, 0.0565, 0.5001], ["O", 0.2615, 0.0679, 0.427], ["O", 0.1236, 0.5599, 0.6955], ["Ga", 0.4636, 0.433, 0.7349], ["Ga", 0.5235, 0.5814, 0.5994], ["O", 0.4975, 0.004, 0.3738], ["O", 0.2085, 0.0693, 0.72], ["O", 0.1467, 0.2589, 0.902], ["Ga", 0.1114, 0.157, 0.7372], ["O", 0.3874, 0.4686, 0.3373], ["Ga", 0.8188, 0.9236, 0.3651], ["O", 0.2523, 0.8607, 0.6822], ["Ga", 0.2744, 0.3464, 0.6458], ["Ga", 0.8085, 0.382, 0.4309], ["Ga", 0.3621, 0.0462, 0.3715], ["Ga", 0.1195, 0.7422, 0.4777], ["Ga", 0.879, 0.124, 0.7948], ["O", 0.8785, 0.7324, 0.8404], ["O", 0.5361, 0.4522, 0.4242], ["O", 0.5073, 0.4433, 0.5547], ["O", 0.5909, 0.2886, 0.6116], ["Ga", 0.6843, 0.21, 0.8342], ["Ga", 0.3135, 0.6356, 0.4405], ["O", 0.9576, 0.7137, 0.6673], ["Ga", 0.5996, 0.4588, 0.4928], ["Ga", 0.9434, 0.2328, 0.5692], ["O", 0.3939, 0.1624, 0.8705], ["Ga", 0.822, 0.6783, 0.4272], ["O", 0.7947, 0.441, 0.6905], ["O", 0.579, 0.5288, 0.8669], ["O", 0.7098, 0.9916, 0.3895], ["Ga", 0.4948, 0.3415, 0.8365], ["O", 0.4155, 0.1851, 0.5247], ["O", 0.092, 0.2576, 0.3393], ["O", 0.6115, 0.7324, 0.8022], ["O", 0.6526, 0.5288, 0.757], ["O", 0.0138, 0.316, 0.2458], ["Ga", 0.5003, 0.6348, 0.8648], ["O", 0.833, 0.5413, 0.5874], ["Ga", 0.8582, 0.4393, 0.5394], ["Ga", 0.4018, 0.8737, 0.5344], ["O", 0.3226, 0.7576, 0.593], ["O", 0.4895, 0.0818, 0.6814], ["Ga", 0.3762, 0.9848, 0.8534], ["Ga", 0.1107, 0.899, 0.6797], ["Ga", 0.6514, 0.9321, 0.849], ["Ga", 0.7058, 0.3901, 0.7565], ["O", 0.2349, 0.2019, 0.6032], ["Ga", 0.2501, 0.6522, 0.8523], ["O", 0.6647, 0.3583, 0.8392], ["Ga", 0.5417, 0.5842, 0.3719], ["O", 0.5866, 0.7392, 0.5669], ["O", 0.1293, 0.4256, 0.7977], ["O", 0.4907, 0.2824, 0.7587], ["O", 0.1295, 0.9116, 0.6045], ["O", 0.1186, 0.6194, 0.226], ["Ga", 0.8142, 0.5363, 0.3212], ["O", 0.717, 0.8385, 0.6897], ["Ga", 0.6453, 0.1604, 0.6124], ["O", 0.9411, 0.0961, 0.6061], ["O", 0.981, 0.0075, 0.4054], ["Ga", 0.3885, 0.1134, 0.7306], ["O", 0.9372, 0.1318, 0.7262], ["O", 0.0891, 0.7531, 0.7579], ["O", 0.0696, 0.5983, 0.8592], ["Ga", 0.2147, 0.3581, 0.8424], ["Ga", 0.9414, 0.1635, 0.293], ["Ga", 0.2378, 0.5761, 0.5822], ["O", 0.8325, 0.4138, 0.28], ["O", 0.8763, 0.9867, 0.2996], ["Ga", 0.9672, 0.0539, 0.4768], ["O", 0.8795, 0.2875, 0.3928], ["Ga", 0.7115, 0.6383, 0.8151], ["O", 0.3793, 0.9821, 0.7799], ["O", 0.0058, 0.2224, 0.5014], ["O", 0.304, 0.6876, 0.7826], ["O", 0.8436, 0.5418, 0.3976], ["O", 0.6475, 0.2686, 0.3884], ["Ga", 0.7011, 0.4607, 0.6371], ["O", 0.8712, 0.8114, 0.5828], ["O", 0.1777, 0.8904, 0.8567], ["O", 0.4206, 0.5738, 0.7252], ["Ga", 0.0982, 0.9432, 0.3971], ["O", 0.0958, 0.5305, 0.3334], ["O", 0.7746, 0.17, 0.2973], ["H", 0.1038, 0.329, 0.239], ["H", 0.2759, 0.2421, 0.2293], ["H", 0.79, 0.2634, 0.2874], ["H", 0.1017, 0.6906, 0.2365], ["H", 0.4346, 0.8222, 0.8961], ["H", 0.1306, 0.926, 0.8794], ["H", 0.9452, 0.8689, 0.8872], ["H", 0.3108, 0.1501, 0.8853]]}, "structure_after_r2scan": {"lattice_angstrom": [[11.46, 0.0, 0.0], [-5.73, 9.924, 0.0], [0.0, 0.0, 25.418]], "sites_fractional": [["Mo", 0.1627, 0.6255, 0.0664], ["Se", 0.8294, 0.2914, 0.0001], ["Se", 0.8307, 0.294, 0.1315], ["Mo", 0.3309, 0.9584, 0.0672], ["Se", 0.9968, 0.626, 0.9999], ["Se", 0.9941, 0.6257, 0.1301], ["Mo", 0.1642, 0.1256, 0.0658], ["Se", 0.8285, 0.7917, 0.0001], ["Se", 0.8293, 0.7909, 0.1313], ["Mo", 0.3294, 0.4582, 0.0654], ["Se", 0.995, 0.125, 0.0018], ["Se", 0.9966, 0.1256, 0.1312], ["Mo", 0.4969, 0.7921, 0.0665], ["Se", 0.1627, 0.4597, 0.0004], ["Se", 0.164, 0.4593, 0.1311], ["Mo", 0.4968, 0.2921, 0.0661], ["Se", 0.1669, 0.9593, 0.0013], ["Se", 0.1625, 0.9584, 0.1316], ["Mo", 0.663, 0.6247, 0.0656], ["Se", 0.3308, 0.2918, 0.0002], ["Se", 0.3301, 0.2924, 0.1312], ["Mo", 0.8286, 0.9575, 0.0663], ["Se", 0.4962, 0.6256, 0.0005], ["Se", 0.4964, 0.6242, 0.1312], ["Mo", 0.6641, 0.1259, 0.0666], ["Se", 0.3301, 0.7917, 0.0019], ["Se", 0.3296, 0.7908, 0.1323], ["Mo", 0.8289, 0.4585, 0.0651], ["Se", 0.4968, 0.1243, 0.0012], ["Se", 0.4976, 0.1264, 0.1321], ["Mo", 0.996, 0.7929, 0.0652], ["Se", 0.6621, 0.4578, 0.9998], ["Se", 0.6636, 0.4588, 0.1312], ["Mo", 0.9966, 0.2933, 0.0659], ["Se", 0.663, 0.9595, 0.0013], ["Se", 0.6633, 0.9587, 0.1321], ["Ga", 0.9835, 0.4582, 0.8144], ["O", 0.6357, 0.4974, 0.3267], ["Ga", 0.5477, 0.3441, 0.3676], ["O", 0.3857, 0.2056, 0.3404], ["O", 0.0722, 0.4084, 0.5767], ["Ga", 0.802, 0.7632, 0.6584], ["O", 0.8427, 0.0467, 0.8633], ["O", 0.2711, 0.9011, 0.5078], ["O", 0.186, 0.6952, 0.4239], ["Ga", 0.0215, 0.1168, 0.8854], ["O", 0.3179, 0.5611, 0.8693], ["Ga", 0.975, 0.7305, 0.5894], ["O", 0.1677, 0.1962, 0.2662], ["Ga", 0.4236, 0.2693, 0.5781], ["O", 0.2491, 0.5849, 0.5145], ["O", 0.4379, 0.3627, 0.671], ["O", 0.1925, 0.341, 0.7077], ["Ga", 0.552, 0.7626, 0.7316], ["Ga", 0.9622, 0.5604, 0.6984], ["Ga", 0.0609, 0.3825, 0.3798], ["Ga", 0.2809, 0.8352, 0.7471], ["O", 0.723, 0.0949, 0.6653], ["Ga", 0.6164, 0.0633, 0.7267], ["O", 0.6472, 0.5966, 0.6444], ["Ga", 0.1072, 0.6953, 0.3582], ["Ga", 0.0932, 0.415, 0.4979], ["O", 0.9434, 0.9203, 0.6892], ["Ga", 0.0793, 0.0475, 0.589], ["O", 0.558, 0.8127, 0.8941], ["O", 0.4611, 0.6891, 0.3974], ["Ga", 0.5348, 0.8762, 0.4102], ["O", 0.9011, 0.515, 0.7684], ["Ga", 0.407, 0.9048, 0.646], ["O", 0.7264, 0.6428, 0.4893], ["O", 0.9691, 0.7024, 0.3253], ["O", 0.1839, 0.4469, 0.4328], ["O", 0.8005, 0.9364, 0.4922], ["O", 0.0974, 0.0368, 0.5157], ["O", 0.6942, 0.0065, 0.7814], ["Ga", 0.2255, 0.525, 0.7314], ["O", 0.2009, 0.8919, 0.3495], ["O", 0.5051, 0.0033, 0.5861], ["Ga", 0.2706, 0.2891, 0.3259], ["O", 0.688, 0.2264, 0.7622], ["Ga", 0.7385, 0.7876, 0.531], ["O", 0.45, 0.8234, 0.4741], ["O", 0.7945, 0.2537, 0.5742], ["O", 0.8759, 0.2836, 0.8359], ["O", 0.0237, 0.966, 0.9045], ["O", 0.3641, 0.3854, 0.8047], ["O", 0.6976, 0.3739, 0.4916], ["O", 0.5758, 0.0703, 0.866], ["Ga", 0.0376, 0.7578, 0.8229], ["Ga", 0.0106, 0.4795, 0.2698], ["O", 0.0759, 0.1778, 0.8108], ["O", 0.4796, 0.8714, 0.7101], ["O", 0.0077, 0.7887, 0.4429], ["O", 0.3519, 0.8371, 0.879], ["Ga", 0.71, 0.1455, 0.365], ["O", 0.3378, 0.5169, 0.616], ["O", 0.9465, 0.4407, 0.4854], ["O", 0.0545, 0.6675, 0.5453], ["Ga", 0.8386, 0.0196, 0.6751], ["O", 0.7308, 0.7362, 0.3819], ["Ga", 0.2646, 0.0565, 0.4958], ["O", 0.2568, 0.0596, 0.4238], ["O", 0.1192, 0.5566, 0.6844], ["Ga", 0.4663, 0.4467, 0.7365], ["Ga", 0.517, 0.5904, 0.596], ["O", 0.499, 0.0006, 0.3738], ["O", 0.2089, 0.0858, 0.7178], ["O", 0.1532, 0.284, 0.9026], ["Ga", 0.1147, 0.1711, 0.74], ["O", 0.3841, 0.4629, 0.3351], ["Ga", 0.8198, 0.9208, 0.3642], ["O", 0.2571, 0.8806, 0.6808], ["Ga", 0.2813, 0.3515, 0.6472], ["Ga", 0.8031, 0.3777, 0.4331], ["Ga", 0.3639, 0.0418, 0.3707], ["Ga", 0.1211, 0.7424, 0.4827], ["Ga", 0.8837, 0.1395, 0.7971], ["O", 0.8805, 0.7505, 0.8368], ["O", 0.5286, 0.4459, 0.423], ["O", 0.5056, 0.4497, 0.5535], ["O", 0.582, 0.2875, 0.6052], ["Ga", 0.6917, 0.231, 0.8354], ["Ga", 0.3122, 0.6363, 0.4451], ["O", 0.952, 0.7018, 0.6652], ["Ga", 0.5932, 0.455, 0.4911], ["Ga", 0.94, 0.2268, 0.5734], ["O", 0.4026, 0.1837, 0.8719], ["Ga", 0.8225, 0.6789, 0.4278], ["O", 0.7746, 0.4255, 0.6846], ["O", 0.5818, 0.5439, 0.8652], ["O", 0.7104, 0.987, 0.3893], ["Ga", 0.5, 0.3579, 0.837], ["O", 0.415, 0.2029, 0.5137], ["O", 0.0955, 0.26, 0.3474], ["O", 0.607, 0.7373, 0.7991], ["O", 0.6578, 0.5432, 0.7539], ["O", 0.0196, 0.3224, 0.2488], ["Ga", 0.5024, 0.6499, 0.8628], ["O", 0.8207, 0.538, 0.5842], ["Ga", 0.836, 0.4205, 0.5419], ["Ga", 0.4054, 0.8694, 0.5366], ["O", 0.3284, 0.76, 0.5969], ["O", 0.5, 0.0998, 0.681], ["Ga", 0.3802, 0.0064, 0.8523], ["Ga", 0.0959, 0.8938, 0.6879], ["Ga", 0.6568, 0.9575, 0.8533], ["Ga", 0.7033, 0.3981, 0.7543], ["O", 0.2444, 0.2147, 0.6], ["Ga", 0.2502, 0.6686, 0.848], ["O", 0.6744, 0.3807, 0.837], ["Ga", 0.5379, 0.5792, 0.3715], ["O", 0.579, 0.7436, 0.561], ["O", 0.1286, 0.4385, 0.794], ["O", 0.496, 0.2945, 0.7611], ["O", 0.1143, 0.9188, 0.6114], ["O", 0.129, 0.6231, 0.2322], ["Ga", 0.8135, 0.5401, 0.324], ["O", 0.695, 0.8363, 0.6838], ["Ga", 0.6397, 0.162, 0.6179], ["O", 0.9512, 0.0963, 0.6118], ["O", 0.9807, 0.0006, 0.4058], ["Ga", 0.3912, 0.1337, 0.7267], ["O", 0.9381, 0.1367, 0.7285], ["O", 0.0981, 0.7941, 0.7551], ["O", 0.0703, 0.6203, 0.8527], ["Ga", 0.2161, 0.3744, 0.8407], ["Ga", 0.9751, 0.1645, 0.2917], ["Ga", 0.2242, 0.577, 0.5887], ["O", 0.8349, 0.4224, 0.2821], ["O", 0.8882, 0.9848, 0.3003], ["Ga", 0.9697, 0.0563, 0.476], ["O", 0.8783, 0.2837, 0.399], ["Ga", 0.7134, 0.6518, 0.8126], ["O", 0.3871, 0.0062, 0.7787], ["O", 0.0022, 0.2208, 0.5047], ["O", 0.2901, 0.6963, 0.7768], ["O", 0.8316, 0.5342, 0.4006], ["O", 0.648, 0.2648, 0.3865], ["Ga", 0.6836, 0.4586, 0.6331], ["O", 0.8576, 0.8036, 0.5855], ["O", 0.1831, 0.9145, 0.8556], ["O", 0.415, 0.5815, 0.7236], ["Ga", 0.0936, 0.9309, 0.395], ["O", 0.0902, 0.5282, 0.3377], ["O", 0.7934, 0.1692, 0.2998], ["H", 0.099, 0.3467, 0.2278], ["H", 0.1818, 0.1294, 0.2489], ["H", 0.7992, 0.2529, 0.2862], ["H", 0.1012, 0.6899, 0.2327], ["H", 0.4345, 0.8363, 0.8924], ["H", 0.1358, 0.9488, 0.8791], ["H", 0.9479, 0.8888, 0.8872], ["H", 0.3322, 0.1772, 0.895]]}, "definitions": "The barrier for holes is the channel's valence edge less the insulator's, and that for electrons is the insulator's conduction edge less the channel's. By our own rule, the glass's valence edge passes over one filled level for every 20 anions, which in oxides usually puts it 0.2 to 0.7 eV under the highest, and with nitrogen can put it further. Its conduction edge passes over up to as many empty levels that are spread over fewer than ten atoms.", "run_times": ["r²SCAN and HSE06 on the channel in our DFT code, 2 runs (3 to 12 atoms): 10 to 58 s each on 16 vCPUs (AMD EPYC).", "melt, quench and vibrations of the glass with PET-MAD, 6 runs (125 atoms): 2,142 to 2,286 s each on 4 vCPUs (AMD EPYC).", "r²SCAN relaxation of the glass in our DFT code, 6 runs (125 atoms): 135 to 645 s each on 16 vCPUs (AMD EPYC, Intel Xeon).", "levels of the glass in our DFT code, once with HSE06 and twice with dielectric-dependent PBE0, 6 runs (125 atoms): 434 to 827 s each on 16 vCPUs (AMD EPYC).", "melt and quench of the film with PET-MAD, 16 runs (157 atoms): 2,646 to 3,785 s each on 4 vCPUs (AMD EPYC).", "relaxation of the sheet on the film with PET-MAD and D3, 16 runs (193 atoms): 427 to 853 s each on 4 vCPUs (AMD EPYC, Intel Xeon).", "r²SCAN+rVV10 relaxation of the stack in our DFT code, 15 runs (193 atoms): 81 to 171 s each on 16 vCPUs (AMD EPYC, Intel Xeon).", "r²SCAN+rVV10 relaxation of the stack in our DFT code, with no result as it stopped with an error, 2 runs: 254 to 719 s each on 16 vCPUs (AMD EPYC, Intel Xeon)."]}